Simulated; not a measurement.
{"formula": "AgInAs2O7", "space_group": "C2/c", "property": "electric field gradients and quadrupole couplings", "method": {"name": "r²SCAN", "program": "dft", "known_error": "In our tests on 74 crystals, 83 quadrupole couplings of various elements lay typically 10% from the measured ones, and within 25% four times in five, though small ones can be far off."}, "notes": ["The gradients are for atoms at rest. Vzz is the tensor's principal value of largest size. A coupling is the size of eQVzz/h, for the isotope's tabulated quadrupole moment Q (Stone, IAEA, INDC(NDS)-0833, 2021). A site's number counts its element's sites in the structure's order.", "Spin–orbit coupling is left out, which can move the gradients at and beside In. In our tests it moved some heavy elements' by next to nothing, and Bi's in Bi₂Se₃ by over half.", "The remaining notes are on the crystal's structure and ground state.", "r²SCAN puts Cu's and Ag's filled d levels too high, so such a compound's gap is typically 0.8 to 1.5 eV too narrow, and can close."], "caution": "Some of these results are doubtful; see the notes after them.", "structure": {"cell": {"a": 10.34, "b": 8.767, "c": 14.024, "beta": 109.82}, "sites": [["Ag", "8f", 0.088, 0.1465, 0.1194], ["In", "8f", 0.1395, 0.2676, 0.6412], ["As", "8f", 0.1244, 0.4587, 0.4233], ["As", "8f", 0.1701, 0.0803, 0.8672], ["O", "8f", 0.022, 0.4637, 0.6489], ["O", "8f", 0.0233, 0.0991, 0.8924], ["O", "8f", 0.0958, 0.2999, 0.4809], ["O", "8f", 0.177, 0.0932, 0.3195], ["O", "8f", 0.1944, 0.4006, 0.0176], ["O", "8f", 0.197, 0.2288, 0.8015], ["O", "8f", 0.2416, 0.4309, 0.3675]], "relaxed_in": "r²SCAN", "starting_structure": "a guess, made by putting other elements into another crystal's structure, and relaxing or resizing it with learned potentials"}, "values": {"sites": {"Ag": {"Vzz_1e21_V_per_m2": 9.74, "asymmetry": 0.2}, "In": {"Vzz_1e21_V_per_m2": 2.16, "asymmetry": 0.9, "isotope": "115In", "quadrupole_coupling_size_MHz": 40.3, "highest_NQR_line_MHz": 6.25}, "As1": {"Vzz_1e21_V_per_m2": 14.4, "asymmetry": 0.42, "Vzz_axis": "towards a neighbouring O", "isotope": "75As", "quadrupole_coupling_size_MHz": 108, "highest_NQR_line_MHz": 55.6}, "As2": {"Vzz_1e21_V_per_m2": 10.7, "asymmetry": 0.26, "Vzz_axis": "towards a neighbouring O", "isotope": "75As", "quadrupole_coupling_size_MHz": 80.1, "highest_NQR_line_MHz": 40.5}, "O1": {"Vzz_1e21_V_per_m2": 14.9, "asymmetry": 0.33, "isotope": "17O", "quadrupole_coupling_size_MHz": 9.24, "highest_NQR_line_MHz": 2.71}, "O2": {"Vzz_1e21_V_per_m2": 13.1, "asymmetry": 0.27, "isotope": "17O", "quadrupole_coupling_size_MHz": 8.13, "highest_NQR_line_MHz": 2.4}, "O3": {"Vzz_1e21_V_per_m2": 13.2, "asymmetry": 0.66, "isotope": "17O", "quadrupole_coupling_size_MHz": 8.16, "highest_NQR_line_MHz": 2.28}, "O4": {"Vzz_1e21_V_per_m2": 13.6, "asymmetry": 0.39, "isotope": "17O", "quadrupole_coupling_size_MHz": 8.43, "highest_NQR_line_MHz": 2.46}, "O5": {"Vzz_1e21_V_per_m2": 14.3, "asymmetry": 0.68, "isotope": "17O", "quadrupole_coupling_size_MHz": 8.88, "highest_NQR_line_MHz": 2.48}, "O6": {"Vzz_1e21_V_per_m2": 13.5, "asymmetry": 0.5, "isotope": "17O", "quadrupole_coupling_size_MHz": 8.38, "highest_NQR_line_MHz": 2.41}, "O7": {"Vzz_1e21_V_per_m2": 14.2, "asymmetry": 0.3, "isotope": "17O", "quadrupole_coupling_size_MHz": 8.76, "highest_NQR_line_MHz": 2.58}}}, "ground_state": {"method": "r²SCAN", "program": "dft", "energy_above_hull_meV_per_atom": 0, "magnetic_order": "none"}, "notes_on_the_results": {"notes": ["By Löwdin's projections, As1's p orbital along the axis of Vzz holds 0.65 electrons, and the two across it 0.66 each on average; As2's p orbital along the axis of Vzz holds 0.66 electrons, and the two across it 0.66 each on average. These counts move charge from anions to cations, so they compare only between sites with like neighbours, and to about 0.03 electron. In our tests an imbalance of under 0.2 electron followed the gradient poorly.", "Where the asymmetry is near 1, Vzz's sign and axis say little."]}, "run_times": {"this_property": ["r²SCAN single point with electric field gradients (44 atoms, 72 k-points): 35 s on 16 vCPUs (Intel Xeon).", "r²SCAN single point (44 atoms, 72 k-points): 53 s on 16 vCPUs (Intel Xeon).", "Together these used 23 vCPU-minutes."]}}